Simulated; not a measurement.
{"formula": "C12H14N4O4Zn", "space_group": "C2/c", "property": "effective masses", "method": {"name": "r²SCAN+rVV10 without spin–orbit coupling or phonons, as the bare bands' conductivity masses, averaged over each edge's carriers at 300 K", "program": "The DFT code and BoltzTraP2 26.3.1"}, "notes": ["The layers lie in the bc plane.", "A carrier's mass is the harmonic mean over directions.", "The distance to the next band is the least at one k-point, among the states within 0.1 eV of the edge.", "A density-of-states mass gives the effective density of states at 300 K, and can lie under the conductivity mass where a band isn't parabolic.", "Values are capped at 50 mₑ. A heavier mass is only rough, and the interpolation's noise can make it far too light.", "Coordinates of k are in the reciprocal axes of the conventional cell.", "The remaining notes are on the crystal's structure and ground state.", "The gap in r²SCAN+rVV10 is typically 20 to 30% too narrow, by our tests."], "caution": "Some of these results are doubtful; see the notes after them.", "structure": {"cell": {"a": 10.841, "b": 13.376, "c": 9.413, "beta": 92.85}, "sites": [["Zn", "4e", 0, 0.1047, 0.25], ["C", "8f", 0.0593, 0.0288, 0.5268], ["C", "8f", 0.0628, 0.4879, 0.4715], ["C", "8f", 0.0851, 0.2606, 0.0464], ["C", "8f", 0.131, 0.42, 0.9217], ["C", "8f", 0.1968, 0.2766, 0.241], ["C", "8f", 0.2199, 0.3585, 0.1591], ["O", "8f", 0.0995, 0.0107, 0.651], ["O", "8f", 0.106, 0.0887, 0.4416], ["N", "8f", 0.1126, 0.2158, 0.1691], ["N", "8f", 0.1484, 0.3467, 0.0355], ["H", "8f", 0.0196, 0.2339, 0.9651], ["H", "8f", 0.0531, 0.4365, 0.3811], ["H", "8f", 0.0783, 0.3824, 0.8353], ["H", "8f", 0.1215, 0.4494, 0.5526], ["H", "8f", 0.2208, 0.4403, 0.8833], ["H", "8f", 0.2207, 0.0779, 0.8209], ["H", "8f", 0.2341, 0.2581, 0.3461]], "relaxed_in": "r²SCAN+rVV10", "starting_structure": "a measured one from the Crystallography Open Database"}, "values": {"electron_mass_mₑ": 7.0, "electron_masses_by_direction_mₑ": {"at 6° from the normal to the ab plane": 4.2, "along b": 9.8, "at 6° from a": 12}, "electron_mass_within_layers_mₑ": 5.9, "electron_density_of_states_mass_mₑ": 5.1, "effective_density_of_conduction_states_at_300_K_per_cm3": 2.9e+20, "conduction_bottom_at": "zone-boundary point k = (0, 1, 0)", "distance_to_the_next_conduction_band_eV": 0.02, "hole_mass_mₑ": 14, "hole_masses_by_direction_mₑ": {"along c": 4.8, "along b": "over 50", "normal to the bc plane": "over 50"}, "hole_mass_within_layers_mₑ": 9.3, "hole_density_of_states_mass_mₑ": 12, "effective_density_of_valence_states_at_300_K_per_cm3": 1e+21, "valence_top_at": "Γ", "distance_to_the_next_valence_band_eV": 0.0}, "ground_state": {"method": "r²SCAN+rVV10", "program": "dft", "energy_above_hull_meV_per_atom": 168, "magnetic_order": "none"}, "notes_on_the_results": {"notes": ["Holes, whose edge lies at Γ: 4.85 mₑ along c, 130 along b and 160 normal to the bc plane, with a harmonic mean of 13.6. Within the layers the mass runs from 4.85 mₑ along c to 130 along b, with a harmonic mean of 9.34, or 8.84 with the heavier counted as 50. Their density-of-states mass, with all bands and valleys, is 11.7 mₑ. At the edge's own wavevector, the next band lies 0.12 eV lower. Among the states within 0.1 eV of the edge, that vertical distance falls to zero.", "HSE06 puts the valence top at zone-boundary point k = (0.5, 0.5, −0.5), so the holes' masses may differ from these."], "on_the_method": {"known_error": "We have no test on bands as narrow as its electrons' and holes', whose masses depend strongly on the functional, and whose real carriers often hop as small polarons."}}, "run_times": {"this_property": ["r²SCAN+rVV10 single point with band energies, 5 runs (70 atoms, 18 k-points): from 20 s (bands at 30 k-points) to 87 s (bands at 320 k-points) on 16 vCPUs (AMD EPYC), summing to 4.5 min.", "BoltzTraP2, band interpolation and Boltzmann transport (70 atoms, 8 bands, 289 irreducible k-points): 5 s on 4 vCPUs (AMD EPYC).", "Together these used 72 vCPU-minutes."]}}